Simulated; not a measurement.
{"step": "AlH2(acac)* → AlH(acac)* + H*", "abbreviations": {"acac": "acetylacetonate, C5H7O2"}, "face": "θ-CuAl₂(101)", "about": "Part of a network of reactions for the thermal atomic layer deposition of CuAl2 on itself. The slab was cut from the crystal at rev-vdW-DF2's lattice (a = 6.044, c = 4.870 Å), and is 6.3 Å thick, with its lowest 42% of atoms held and Al and Cu outermost. In rev-vdW-DF2 its surface energy is 20% above that of the lowest face that was tried, (001), at chemical potentials midway between those of the film's equilibria with its two neighbouring solids. In rev-vdW-DF2's tests of this slab with Cl, CO and an adatom, a finer k-mesh than the energies' moved an energy of adsorption by up to 0.03 eV (2.5%), a wider cell (where the site was the same) by 0.01 eV (1.1%), and more held layers by 0.11 eV (10.4%), where the percentages are of those energies' mean size. By rev-vdW-DF2's static energies this ending would take up more Al even at the film's Al-poor limit, so a lone fragment here binds to a face that would probably be partly covered. The film is taken to be this form of the crystal, though it may grow in another, or be amorphous.", "method": "Plane-wave PAW DFT in our DFT code. rev-vdW-DF2 made the structures and vibrations, from starts that learned potentials proposed, and r²SCAN+rVV10, optB88-vdW and RPBE are single points on those structures. optB88-vdW is close kin to rev-vdW-DF2, so their agreement shows little, and RPBE has no dispersion, so it binds large fragments too weakly. A star marks what is adsorbed. Each fragment is alone in its cell on a clean face, where a film that grows is crowded and rough. Energies are electronic, with no zero-point energy unless they say so. The slab is Al48Cu24, with its lowest 30 atoms held, in a cell of 1.41 nm² by 25 Å, with a dipole correction. Its k-mesh is 2×2 shifted for structures and 3×3 shifted for energies, which are extrapolated from a Gaussian smearing of 0.2 eV. Each energy had a search for lower electronic states. rev-vdW-DF2's also tested for a magnet, and the other methods have spin only where it found one. Wavenumbers are with the slab held still, so by the reduced mass the stretch of a bond to one of its atoms is too low, by up to about half where that atom is much the lighter. Reactants and products are each at their lowest found, and apart, from runs that aren't among those timed here. Free molecules and solids were relaxed in rev-vdW-DF2 too, in cells and meshes of their own, and each method has one cutoff for them and the slab. Atoms count as bonded within 1.22 times the sum of their covalent radii plus 0.1 Å, and hollows of different stacking aren't told apart.", "search": "The learned potential PET-MAD began 18 scans and 40 guesses with the bonds half made, and refined the lowest, which it also tried at 24 other places. Another learned potential climbed from 32 copies of the lowest tops. DFT tried 3 of the lowest paths, and a lower one may exist. Moves between sites and conformers are taken to be faster than the step. One calculator jumped between all these structures, which is the likely cause of any warning on its trajectory's energy.", "known_errors": ["Against 15 barriers of small molecules on Ru, Rh, Ir and NiAl, derived from measurements (three are those of functionals that match molecular beams, one of them RPBE), the mean absolute error was 0.41 eV (46% of the mean size) in rev-vdW-DF2, 0.50 (55%) in r²SCAN+rVV10, 0.35 (39%) in optB88-vdW and 0.16 (18%) in RPBE. On average rev-vdW-DF2 put the 7 from the gas 0.56 eV (77%) too low, the 5 splittings on the surface 0.29 eV (31%) too low and the 3 recombinations 0.28 eV (22%) too high. In rev-vdW-DF2, 29 differences between them of over 0.2 eV (0.87 on average) were 58% off, and 86% had the right sign. So rev-vdW-DF2 missed our pass mark (0.2 eV and 25%, with differences under 50% off and 85% right in sign). RPBE met it. Trends between faces are barely tested. No measured case had a halogen, a precursor or a large ligand, or was on Mo or a silicide.", "In all 26 whole reactions that were checked against tabulated enthalpies (of metal halides, carbonyls and RuO₄), all four methods put the way from the gaseous precursor to the film too far uphill, by a mean 1.6 to 1.9 eV a molecule (47% to 57% of the mean size). Their spread doesn't show this error, and how it's shared among the steps is unknown.", "A random 162 steps were searched again on PET-MAD alone, about three times as hard and from another seed. In rev-vdW-DF2 its top was over 0.1 eV lower (about 14% of a typical barrier) in 24, and that much higher in 11. Only 10 of the lower ones were converged saddles that lead to the products, and those were at most 0.5 eV lower.", "As a test of the program alone, VASP made r²SCAN+rVV10 single points on the same structures for 1099 steps of smaller fragments without spin. Its barriers differed from our DFT code's by a mean 0.004 eV (0.6% of their mean size), and by at most 0.03."], "outcome": "The top is a saddle that was converged on DFT's forces, with a negative curvature along its mode. DFT relaxations from its two sides gave the structures before and after it. Those could stop at 0.05 eV/Å, so either may be a shelf and no true minimum.", "top_above_the_reactants_eV": {"rev-vdW-DF2": 0.15, "r²SCAN+rVV10": 0.11, "optB88-vdW": 0.21, "RPBE": 0.09, "range": "0.12 eV, 86% of their mean size (0.10 eV without RPBE)"}, "top_above_the_free_molecule_eV": {"rev-vdW-DF2": -1.4, "r²SCAN+rVV10": -1.75, "optB88-vdW": -1.42, "RPBE": 0.18, "range": "1.93 eV, 163% of their mean size (0.35 eV without RPBE)", "signs": "differ, but only by RPBE's"}, "reaction_energy_eV": {"rev-vdW-DF2": -0.29, "r²SCAN+rVV10": -0.35, "optB88-vdW": -0.29, "RPBE": -0.35, "range": "0.06 eV, 19% of their mean size (0.06 eV without RPBE)", "signs": "agree"}, "rates": {"about": "By transition-state theory, at kT/h over the highest in free energy of the top and the two sides, with no tunnelling, diffusion or count of equivalent paths. Where two fragments meet, a constant is per site, and is to be multiplied by both coverages. The adsorbate's atoms vibrate harmonically on a rigid slab, with imaginary modes and those under 50 cm⁻¹ raised to that, which understates the entropy of what is loosely bound.", "°C": [200, 300, 400], "forward": {"rev-vdW-DF2_zero_point_change_to_the_top_eV": -0.04, "rev-vdW-DF2_prefactor_over_the_top_at_300_°C_per_s": "3.5e+12", "log10_rate_constant_per_s": {"rev-vdW-DF2": [11.4, 11.6, 11.8], "r²SCAN+rVV10": [11.8, 12.0, 12.1], "optB88-vdW": [10.7, 11.0, 11.3], "RPBE": [11.9, 12.1, 12.2], "range": [1.2, 1.1, 0.9], "range_without_RPBE": [1.1, 1.0, 0.8]}}, "backward": {"rev-vdW-DF2_zero_point_change_to_the_top_eV": -0.03, "rev-vdW-DF2_prefactor_over_the_top_at_300_°C_per_s": "4.3e+12", "log10_rate_constant_per_s": {"rev-vdW-DF2": [8.2, 9.0, 9.6], "r²SCAN+rVV10": [8.0, 8.8, 9.4], "optB88-vdW": [7.6, 8.5, 9.1], "RPBE": [8.2, 9.0, 9.6], "range": [0.6, 0.5, 0.5], "range_without_RPBE": [0.6, 0.5, 0.5]}}, "from_the_gas": {"about": "Of an ideal gas that is trapped at every collision, and then either leaves or takes this step, on 15 sites a nm².", "collisions_per_site_and_s_at_10_Pa": [7100.0, 6500.0, 6000.0], "log10_chance_per_collision": {"rev-vdW-DF2": [0.0, 0.0, 0.0], "r²SCAN+rVV10": [0.0, 0.0, 0.0], "optB88-vdW": [0.0, 0.0, 0.0], "RPBE": [-9.0, -8.6, -8.4], "range": [9.0, 8.6, 8.4], "range_without_RPBE": [0.0, 0.0, 0.0]}}}, "in_rev-vdW-DF2": {"apart": {"AlH2(acac)*": "Al to 2 Al and 1 Cu; C to 1 Al; O to 1 Al (×2); H to 1 Cu", "AlH(acac)*": "Al to 2 Al and 1 Cu; O to 1 Al (×2); C to 1 Al", "H*": "H to 1 Al and 1 Cu"}, "along_the_path": {"before": {"eV_against_the_top_on_the_structures_mesh": 0.0, "parting_Al1–H16_Å": 1.73, "bonded": "Al to 1 Al and 1 Cu; C to 1 Cu; O to 1 Al (×2); H to 1 Cu"}, "top": {"eV_against_the_top_on_the_structures_mesh": 0.0, "parting_Al1–H16_Å": 1.92, "bonded": "Al to 2 Al and 1 Cu; C to 1 Cu; O to 1 Al (×2); H to 1 Cu"}, "after": {"eV_against_the_top_on_the_structures_mesh": -0.04, "parting_Al1–H16_Å": 2.4, "bonded": "Al to 2 Al and 1 Cu; C to 1 Cu; O to 1 Al (×2); H to 1 Al and 1 Cu"}}, "at_the_top": {"bonds_to_the_slab_Å": {"Al1–Cu(s)": [2.49], "Al1–Al(s)": [2.87, 3.12], "C6–Cu(s)": [2.09], "O7–Al(s)": [1.81], "O15–Al(s)": [1.96], "H16–Cu(s)": [1.6]}, "own_bonds_Å": {"C2–C6": 1.52, "Al1–O7": 1.85, "C6–O7": 1.51, "C6–C8": 1.47, "C8–C10": 1.36, "C10–C11": 1.49, "Al1–O15": 1.83, "C10–O15": 1.42, "Al1–H16": 1.92, "Al1–H17": 1.58}, "bader_charge_e": -1.2, "bader_charges_e": {"Al1": 2.31, "C2": 0.04, "C6": 0.16, "O7": -1.45, "C8": -0.04, "C10": 0.35, "C11": 0.03, "O15": -1.45}, "work_function_eV": {"clean": 4.6, "with_it": 4.24}, "d_band_centre_of_the_bonded_atoms_when_clean_eV": -3.3, "largest_move_of_a_slab_atom_Å": 0.92, "wavenumbers_cm-1": "116i 78 100 129 142 192 197 215 229 258 274 306 355 377 399 405 469 515 541 566 571 599 618 702 715 829 846 922 985 1008 1018 1039 1134 1157 1281 1348 1360 1409 1417 1430 1434 1481 1593 1911 2896 2911 2959 2979 3011 3026 3052", "structure_Å": "Al1 0.00 0.00 1.96; C2 3.13 -2.23 2.68; H3 3.45 -3.27 2.86; H4 4.00 -1.67 2.30; H5 2.83 -1.79 3.65; C6 1.97 -2.20 1.69; O7 1.64 -0.73 1.51; C8 0.81 -2.93 2.21; H9 1.07 -3.84 2.76; C10 -0.51 -2.63 2.21; C11 -1.56 -3.29 3.06; H12 -1.20 -4.25 3.45; H13 -2.49 -3.45 2.49; H14 -1.81 -2.63 3.91; O15 -0.99 -1.48 1.54; H16 -0.97 1.43 1.11; H17 -0.11 0.48 3.46; Al(s) -1.38 -1.52 -0.39; Cu(s) -0.35 0.98 -0.30; Al(s) 1.84 -0.26 -0.22; Cu(s) 2.60 -2.97 -0.14"}}, "notes": ["No barrier was sought between the gas and its adsorbed state."], "notes_on_the_results": {"doubts": ["The top moves an atom of the slab by 0.92 Å, so it doesn't simply lie on the face as that was cut."]}, "run_times": ["a search for a fragment's poses with the learned potential PET-MAD (89 atoms): 844 s on 16 vCPUs (AMD EPYC).", "a search for a step's saddles with the learned potential PET-MAD (89 atoms): 1,701 s on 16 vCPUs (Intel Xeon).", "rev-vdW-DF2 search for a saddle and its ends in our DFT code, with the learned potential PET-MAD choosing the steps, 2 runs (89 atoms): 266 to 2,470 s each on 16 vCPUs (AMD EPYC).", "rev-vdW-DF2 relaxation of a slab in our DFT code (72 atoms): 53 s on 16 vCPUs (Intel Xeon).", "rev-vdW-DF2 single point on a slab in our DFT code, with a search for lower electronic states, 3 runs (72 to 89 atoms): 18 to 300 s each on 16 vCPUs (AMD EPYC, Intel Xeon).", "r²SCAN+rVV10 single point on a slab in our DFT code, with a search for lower electronic states, 2 runs (72 to 89 atoms): 322 to 428 s each on 16 vCPUs (Intel Xeon).", "optB88-vdW single point on a slab in our DFT code, with a search for lower electronic states, 2 runs (72 to 89 atoms): 32 to 62 s each on 16 vCPUs (AMD EPYC, Intel Xeon).", "RPBE single point on a slab in our DFT code, with a search for lower electronic states, 2 runs (72 to 89 atoms): 26 to 27 s each on 16 vCPUs (AMD EPYC).", "searches for saddles and their ends with a learned potential, and not DFT (89 atoms): 51 s on one shared H100.", "rev-vdW-DF2 force constants of an adsorbate by finite differences in our DFT code, 3 runs (89 atoms): 313 to 462 s each on 16 vCPUs (AMD EPYC)."]}